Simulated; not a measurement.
{"formula": "Sc4Ag2InGa", "space_group": "R-3m", "property": "optical response and colour of a metal", "method": {"name": "r²SCAN", "program": "dft", "known_error": "In our tests on 21 metals, its reflectance near 633 nm missed the measured one by 4 percentage points in the median, but by 19 to 28 in copper, TiN and AuAl₂, and in an earlier test by 38 in VN."}, "notes": ["The spectrum is that of independent particles, without local fields or spin–orbit coupling. The free electrons' damping isn't calculated, but taken as 0.1 eV. The transitions between bands are smeared by 0.1 eV, and their lifetimes, which would smooth peaks and dips, are left out.", "A reflectance is a flat surface's at normal incidence, and the colour is that of its mirror reflection in daylight. They and ε are means over polarisations. The film is free-standing and has that mean ε, and the sunlight is AM1.5G. The sphere is far smaller than the wavelength, and a value for a range is a mean over photon energy.", "r²SCAN puts the filled d bands of Ag too high, so any transitions from them begin too low, in a true metal by some tenths of an eV.", "The lowest plasmon is taken as the first energy at which ε₁ rises through zero with an ε₂ under 2, or under 5 if that zero is sharp. The strongest peak of energy loss can lie far higher. Over 8 eV ε₁ often grazes zero, so the plasmon can be many eV wide, and another zero could have counted. Its energy hasn't been tested against measurement."], "values": {"unscreened_plasma_energy_of_free_electrons_eV": 3.05, "polarisation_of_plasmon_and_onset": "none, as they are those of the mean ε", "lowest_plasmon_eV": 13.0, "interband_onset_eV": null, "reflectance_percent": {"450 nm": 43, "550 nm": 45, "633 nm": 48, "650 nm": 48}, "permittivity_at_633_nm": {"ε1": 1.7, "ε2": 16}, "interband_ε2": {"0.5 eV": 74, "0.75 eV": 25, "1 eV": 19, "1.25 eV": 18, "1.5 eV": 18, "2 eV": 15, "3 eV": 9.8, "5 eV": 7.5}, "colour_CIELAB": {"L*": 73, "a*": 2, "b*": 3, "C*": 4}, "sunlight_absorbed_by_an_opaque_piece_percent": 50, "daylight_through_a_10_nm_film_percent": 33, "width_of_hyperbolic_range_eV": 0.0, "absorption_of_a_small_sphere_in_water_um2_per_um3": {"400 to 700 nm": 19, "700 to 1350 nm": 7.4}, "mean_interband_ε2_from_800_to_2500_nm": 26}, "structure": {"cell": {"a": 4.865, "c": 23.79}, "sites": [["Sc", "6c", 0, 0, 0.1292], ["Sc", "6c", 0, 0, 0.3797], ["Ag", "6c", 0, 0, 0.2544], ["In", "3a", 0, 0, 0], ["Ga", "3b", 0, 0, 0.5]], "relaxed_in": "r²SCAN", "starting_structure": "a calculated one from the Alexandria database"}, "ground_state": {"method": "r²SCAN", "program": "dft", "energy_above_hull_meV_per_atom": 7, "magnetic_order": "none"}, "notes_on_the_results": {"notes": ["The free electrons' plasma energy is 3.05 eV (3.0 across c and 3.1 along c). The mean ε₁ first rises through zero at 1.15 eV, but with an ε₂ of 19 that is too damped to count as a plasmon. The lowest zero that is sharp, or has little loss, is the plasmon at 13.00 eV.", "Up to 8 eV, the mean ε₂ of the transitions between bands has local peaks of 79 at 0.4 eV, 11 at 4.2 eV, 12 at 5.7 eV and 4.9 at 7.4 eV. It is already over 1 at 0.3 eV, the lowest energy that is looked at, so no onset is given. A clear window, in which it stays under 1 just above the plasmon, is looked for only where the plasmon lies under 5 eV.", "The absorption of a small sphere of it in water has no strong, clear peak between 0.5 and 5 eV, but rises to 55 μm² per μm³ by 5 eV. The sphere's plasmon needs ε₁ near −3.5 and a small ε₂.", "From 1.03 eV to 1.16 eV, ε₁ is negative for one polarisation and positive for another, and that is the widest of several such stretches. But to count as hyperbolic it has to be larger in size than ε₂ in both, and no such range is 0.05 eV wide. Within that stretch it comes nearest at 1.14 eV, where ε is −0.52 + 19i across c and 0.52 + 19i along c."]}, "run_times": {"this_property": ["r²SCAN single point with independent-particle optics (8 atoms, 392 k-points, 67 empty bands, k·p interpolation between the k-points): 8.9 min on 4 vCPUs (AMD EPYC)."]}}